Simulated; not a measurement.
{"formula": "Cr3Mn", "space_group": "P4/mmm", "property": "relaxed structure and formation energy", "method": {"name": "r²SCAN", "program": "dft", "known_error": "On magnetic metals in our tests, it missed measured formation enthalpies by 0.08 eV per atom and volumes by 2% on average. Its competing phases and elements may have used any of our builds. Put on one zero, their energies agreed within 0.13 meV per atom in nine of ten, but about one magnetic run in fifty ended in another state."}, "notes": ["A learned potential took the relaxation's first steps, and DFT finished it. No distortion of lower symmetry was looked for, except any that an order of spins or orbitals brings, so the crystal may be unstable against one.", "The hull is built from a list of measured and predicted phases of these elements, in the same method. Most of those were relaxed by a learned potential and then loosely by DFT, which in a few left the potential's cell as it was.", "In our tests the cohesive energies of 22 transition metals missed by 0.4 eV per atom on average, and a compound carries its elements' errors in proportion.", "The states at the Fermi level are averaged over about 0.1 eV.", "A label such as Cr1 counts that element's sites, in the structure's order.", "The formation energy is relative to antiferromagnetic bcc Cr and antiferromagnetic δ-Mn (lower in r²SCAN than its usual form).", "r²SCAN puts the magnetic metals Cr, Fe and Co too low in energy beside many of their compounds, so one that has been made can seem unstable, most of all where that element is among its competing phases. In our tests, the formation energies of CoSb, Co₂P, Zr₂Co, HfCo₂, FeGe, FeSi and Cr₃Si lay about 0.1 to 0.2 eV per atom above measured ones, but those of Pt's alloys with Cr or Fe (CrPt₃, FePt, FePt₃ and Fe₃Pt) lay about as far below.", "r²SCAN can give a metal moments that are too large, or that the real one lacks, and can choose the wrong order.", "r²SCAN's large moments on Cr made several metals' volumes over 5% too large in our tests."], "structure": {"cell": {"a": 4.253, "c": 2.985}, "sites": [["Cr", "1a", 0, 0, 0], ["Cr", "2e", 0, 0.5, 0.5], ["Mn", "1c", 0.5, 0.5, 0]], "relaxed_in": "r²SCAN", "before_relaxation": {"source": "a calculated one from the Alexandria database", "space_group": "P4/mmm", "cell": {"a": 4.007, "c": 2.832}, "sites": [["Cr", "1a", 0, 0, 0], ["Cr", "2e", 0, 0.5, 0.5], ["Mn", "1c", 0.5, 0.5, 0]]}}, "values": {"formation_energy_eV_per_atom": 0.029, "energy_above_hull_meV_per_atom": 29, "cohesive_energy_eV_per_atom": 3.39, "band_gap_eV": 0.0, "states_at_fermi_level_per_eV_per_atom": 0.47, "unenhanced_sommerfeld_coefficient_mJ_per_K2_per_mol_of_atoms": 1.11, "density_g_per_cm3": 6.49, "volume_Å3_per_atom": 13.5, "magnetic_order": "ferrimagnetic", "kind_of_order_is_decided_in_this_method": true, "net_moment_μB_per_formula_unit": 0.9, "dimensions_of_bonding": 3, "is_polar": false, "nearest_neighbours_Å": {"Cr–Cr": 2.6, "Cr–Mn": 2.6}, "neighbours": {"Cr1": "10 Cr (8 at 2.60 and 2 at 2.99 Å) and 4 Mn at 3.01 Å", "Cr2": "10 Cr (4 at 2.60, 2 at 2.99 and 4 at 3.01 Å) and 4 Mn at 2.60 Å", "Mn": "12 Cr (8 at 2.60 and 4 at 3.01 Å) and 2 Mn at 2.99 Å"}, "lowest_mixture_of_other_formulas": [{"formula": "Cr", "share_of_atoms": 0.75}, {"formula": "Mn", "share_of_atoms": 0.25}], "energy_above_that_mixture_meV_per_atom": 29}, "notes_on_the_results": {"notes": ["Another structure of this formula, one built by analogy in space group Fm-3m, lies 3 meV per atom above the crystal, which counts as a tie, and has nearly the same volume."]}, "run_times": {"relaxation_and_ground_state": ["The learned potential PET-OMat, first guess at the structure, which DFT may not use (4 atoms): 8 s on 4 vCPUs (AMD EPYC).", "r²SCAN single point (4 atoms, 180 k-points, spin-polarised): 53 s on 4 vCPUs (Intel Xeon).", "r²SCAN relaxation, 2 runs (4 atoms, spin-polarised): 19 s (648 k-points, 4 steps) and 25 s (800 k-points, 8 steps) on 4 vCPUs (Intel Xeon).", "r²SCAN relaxation, 7 runs (spin-polarised): from 15 s (8 atoms, 360 k-points, 9 steps) to 19 s (4 atoms, 648 k-points, 15 steps) on 16 vCPUs (Intel Xeon), summing to 1.9 min.", "r²SCAN single point, 13 runs (spin-polarised, light settings): from 7 s (4 atoms, 588 k-points) to 23 s (8 atoms, 288 k-points) on 4 vCPUs (Intel Xeon), summing to 3.0 min.", "r²SCAN single point with band energies (4 atoms, 3,872 k-points, bands at 354 k-points, spin-polarised): 9 s on 16 vCPUs (AMD EPYC).", "Together these used 53 vCPU-minutes."]}}